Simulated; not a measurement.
{"formula": "WRu7", "space_group": "P-6m2", "property": "relaxed structure and formation energy", "method": {"name": "r²SCAN", "program": "dft", "known_error": "On alloys and other crystals with few anions or none in our tests, it missed measured formation enthalpies by 0.05 eV per atom and volumes by 1.5% on average. Its competing phases and elements may have used one too. Put on one zero, their energies agreed within 0.13 meV per atom in nine of ten, but about one magnetic run in fifty ended in another state."}, "notes": ["A learned potential took the relaxation's first steps, and DFT finished it. No distortion of lower symmetry was looked for, except any that an order of spins or orbitals brings, so the crystal may be unstable against one.", "The values with spin–orbit coupling rest on a further run, with no atom moved. All the others leave it out.", "The hull is built from a list of measured and predicted phases of these elements, in the same method. Most of those were relaxed by a learned potential and then loosely by DFT, which in a few left the potential's cell as it was.", "In our tests the cohesive energies of 22 transition metals missed by 0.4 eV per atom on average, and a compound carries its elements' errors in proportion.", "The states at the Fermi level are averaged over about 0.1 eV.", "A label such as Ru1 counts that element's sites, in the structure's order.", "The formation energy is relative to bcc W and hcp Ru."], "values": {"formation_energy_eV_per_atom": -0.04, "energy_above_hull_meV_per_atom": 0, "cohesive_energy_eV_per_atom": 6.54, "band_gap_eV": 0.0, "states_at_fermi_level_per_eV_per_atom": 0.76, "unenhanced_sommerfeld_coefficient_mJ_per_K2_per_mol_of_atoms": 1.79, "density_g_per_cm3": 13.43, "volume_Å3_per_atom": 13.77, "magnetic_order": "none", "formation_energy_with_spin_orbit_eV_per_atom": -0.037, "band_gap_with_spin_orbit_eV": 0.0, "states_at_fermi_level_with_spin_orbit_per_eV_per_atom": 0.77, "dimensions_of_bonding": 3, "is_polar": false, "nearest_neighbours_Å": {"Ru–Ru": 2.64, "W–Ru": 2.68}, "neighbours": {"W": "12 Ru (6 at 2.68 and 6 at 2.72 Å) [anticuboctahedron]", "Ru1": "12 Ru (6 at 2.64 and 6 at 2.72 Å) [anticuboctahedron]", "Ru2": "10 Ru at 2.64 to 2.78 Å and 2 W at 2.72 Å [anticuboctahedron]", "Ru3": "10 Ru at 2.67 to 2.76 Å and 2 W at 2.68 Å [anticuboctahedron]"}, "lowest_mixture_of_other_formulas": [{"formula": "W3Ru13", "space_group": "P-6m2", "share_of_atoms": 0.667, "formation_energy_eV_per_atom": -0.052, "structure_is_from": "our own calculations"}, {"formula": "Ru", "share_of_atoms": 0.333}], "energy_above_that_mixture_meV_per_atom": -5}, "structure": {"cell": {"a": 5.44, "c": 4.299}, "sites": [["W", "1a", 0, 0, 0], ["Ru", "1d", "1/3", "2/3", 0.5], ["Ru", "3j", 0.4966, 0.5034, 0], ["Ru", "3k", 0.8309, 0.1691, 0.5]], "relaxed_in": "r²SCAN", "before_relaxation": {"source": "an ordered model of a disordered alloy, made by putting other elements into a structure from the Materials Project or the Crystallography Open Database and relaxing it with the learned potential PET-OMat", "space_group": "P-6m2", "cell": {"a": 5.474, "c": 4.327}, "sites": [["W", "1a", 0, 0, 0], ["Ru", "1d", "1/3", "2/3", 0.5], ["Ru", "3j", 0.4968, 0.5032, 0], ["Ru", "3k", 0.8315, 0.1685, 0.5]]}}, "notes_on_the_results": {"notes": ["Another structure of this formula, one from our own calculations in space group P-3m1, is level with the crystal, and has nearly the same volume.", "No lower state came from starting with parallel or opposed spins."]}, "run_times": {"relaxation_and_ground_state": ["The learned potential PET-MAD, first guess at the structure, which DFT may not use (8 atoms): 11 s on 4 vCPUs (Intel Xeon).", "r²SCAN single point, 12 runs (8 atoms): from 8 s (392 k-points, light settings) to 25 s (392 k-points, spin-polarised, light settings) on 4 vCPUs (AMD EPYC), summing to 2.9 min.", "r²SCAN relaxation (8 atoms, 441 k-points, 5 steps): 16 s on 4 vCPUs (AMD EPYC).", "r²SCAN relaxation (8 atoms, 972 k-points, 4 steps): 10 s on 16 vCPUs (AMD EPYC).", "r²SCAN single point with band energies (8 atoms, 441 k-points, bands at 166 k-points): 22 s on 4 vCPUs (AMD EPYC).", "r²SCAN single point with density of states (8 atoms, 189 k-points, 1,512-point k-mesh for the density of states): 16 s on 4 vCPUs (AMD EPYC).", "r²SCAN+SOC single point with density of states (8 atoms, 189 k-points, 1,512-point k-mesh for the density of states): 18 s on 16 vCPUs (Intel Xeon).", "Together these used 23 vCPU-minutes."]}}